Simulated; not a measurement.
{"formula": "Eu(H2PO4)2", "space_group": "P1", "property": "magnetic ground state among collinear orders", "method": {"name": "r²SCAN+rVV10", "program": "dft", "known_error": "On compounds whose moments are Eu's in our tests, it told rightly whether a magnet has a net moment or is an antiferromagnet in 40 of 65, gave a net moment to 25 of the 51 antiferromagnets, and gave moments to all 6 that have no magnetic order. Its competing phases and elements may have used any of our builds. Put on one zero, their energies agreed within 0.13 meV per atom in nine of ten, but about one magnetic run in fifty ended in another state."}, "notes": ["The moments are spins alone, and a site's is that within a sphere whose radius is about 0.4 of its atom's shortest bond.", "A label such as Eu1 counts that element's sites, in the structure's order.", "r²SCAN can make the volume of a compound of divalent Eu 5% too small.", "r²SCAN puts europium's filled 4f states too high, so the real gap may be much wider than r²SCAN's."], "caution": "Some of these results are doubtful; see the notes after them.", "values": {"magnetic_order": "ferromagnetic", "kind_of_order_is_decided_in_this_method": false, "net_moment_μB_per_formula_unit": 7.0, "magnetisation_T": 0.52, "site_moments_μB": {"Eu1": 6.77, "Eu2": 6.77}, "list_of_orders": [{"order": "parallel spins", "energy_meV_per_magnetic_atom": 0}, {"order": "spins opposed in none of the Eu1–Eu2 pairs at 3.92 Å, none at 4.08 Å, none at 5.64 Å and all at 6.43 Å", "energy_meV_per_magnetic_atom": 0.0}, {"order": "spins opposed in none of the Eu1–Eu2 pairs at 3.92 Å, all at 4.08 Å, none at 5.64 Å and none at 6.43 Å", "energy_meV_per_magnetic_atom": 0.0}, {"order": "spins opposed in none of the Eu1–Eu2 pairs at 3.92 Å, all at 4.08 Å, none at 5.64 Å and all at 6.43 Å", "energy_meV_per_magnetic_atom": 0.0}, {"order": "spins opposed in all of the Eu1–Eu2 pairs at 3.92 Å, all at 4.08 Å, none at 5.64 Å and none at 6.43 Å", "energy_meV_per_magnetic_atom": 1.0}]}, "structure": {"cell": {"a": 5.741, "b": 7.611, "c": 8.21, "alpha": 108.58, "beta": 109.41, "gamma": 94.49}, "sites": [["Eu", "1a", 0, 0, 0], ["Eu", "1a", 0.3605, 0.6058, 0.8332], ["H", "1a", 0.0382, 0.1703, 0.6465], ["H", "1a", 0.2023, 0.8248, 0.435], ["H", "1a", 0.3306, 0.4352, 0.1917], ["H", "1a", 0.4243, 0.2848, 0.4238], ["H", "1a", 0.6059, 0.9788, 0.4863], ["H", "1a", 0.6954, 0.3235, 0.9261], ["H", "1a", 0.7722, 0.6213, 0.3487], ["H", "1a", 0.9392, 0.3194, 0.4101], ["P", "1a", 0.0179, 0.5706, 0.1201], ["P", "1a", 0.3559, 0.0397, 0.7256], ["P", "1a", 0.6751, 0.0482, 0.2674], ["P", "1a", 0.6895, 0.5555, 0.5661], ["O", "1a", 0.0247, 0.6554, 0.3161], ["O", "1a", 0.1357, 0.7071, 0.0574], ["O", "1a", 0.1549, 0.3936, 0.1015], ["O", "1a", 0.2143, 0.2137, 0.7358], ["O", "1a", 0.2279, 0.8994, 0.7787], ["O", "1a", 0.338, 0.9507, 0.5208], ["O", "1a", 0.4385, 0.1279, 0.2402], ["O", "1a", 0.4517, 0.4056, 0.5301], ["O", "1a", 0.6177, 0.5894, 0.3758], ["O", "1a", 0.6298, 0.1308, 0.8481], ["O", "1a", 0.6718, 0.8787, 0.1099], ["O", "1a", 0.6916, 0.7252, 0.7232], ["O", "1a", 0.7398, 0.474, 0.9839], ["O", "1a", 0.7551, 0.0146, 0.4588], ["O", "1a", 0.9107, 0.1993, 0.3026], ["O", "1a", 0.9249, 0.4737, 0.5961]], "relaxed_in": "r²SCAN+rVV10", "starting_structure": "a guess, made by putting other elements into another crystal's structure, and relaxing or resizing it with learned potentials"}, "ground_state": {"method": "r²SCAN+rVV10", "program": "dft", "energy_above_hull_meV_per_atom": 11}, "notes_on_the_results": {"notes": ["By their coarse meshes of k-points, the list's energies can be several meV off.", "Going by its formulas, the lowest mixture of competing phases holds more trivalent Eu than the crystal does. r²SCAN binds that ion too weakly, and so puts the crystal too low against that mixture.", "The magnetic order is undecided, since the lowest states are too close to rank with confidence. One of them has opposed spins and no net moment, and the values are for another.", "This is the lowest state found from 16 collinear starts. The list's distances and energies, per Eu, are from rougher runs with fewer k-points, on the structure relaxed from parallel spins. With the full k-points, and relaxed only where that promised a gain, the best other state lies within 0.1 meV per Eu of it. The gap depends on the order: in r²SCAN+rVV10 and on the same k-points, another state, with opposed spins and no net moment, has a gap that is 0.07 eV wider. The list leaves out further states, from +0.1 up."]}}